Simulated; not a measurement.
{"title": "Electromigration: the electrons' wind on dissolved Rh as it jumps into a vacancy of Ru", "method": "Plane-wave PAW DFT, at 570 eV with a Fermi–Dirac smearing of 0.1 eV and no spin–orbit coupling, in a cell of 72 sites at the cold lattice. r²SCAN relaxed this named jump's ends, from shaken starts, and its path, by a nudged elastic band of five images, and searched its start and top for lower electronic states. Other routes through the crystal weren't searched here. On a spline through that band, and with no further relaxation, 9 images (half of them by symmetry) gave self-consistent Hamiltonians on 6×6×6 k-points, which the program projected on s, p and d orbitals on 2×2×2. The highest energy is that of a parabola through the top three. The wind is from our own script, and not from that program. It sets each Hamiltonian into the infinite crystal, solves for the scattered waves at the Fermi level (broadened by 0.06 eV) to all orders, fills them as a current would with one relaxation time for all, and sums their work on the atom and its yielding neighbours. Between images it interpolates the Hamiltonians by a cubic, and takes more points of that wherever the force peaks. PBEsol, RPBE and LAK take the same path, scaled to each one's own volume of the crystal, and start from the same spin state. This is a jump in the bulk, whereas atoms in a thin line mostly move along its boundaries and faces. LAK's energies aren't given.", "our tests": "From cells of 64 sites to ones of 108 or 125, r²SCAN's K changed by 1 to 11% for the own atoms of Al, Cu and Mo, by 9 µΩ·cm (over half of a value near zero) for Rh's, and by 40% for Ni in NiAl. From about 100 sites to twice as many, it changed by 7% for that jump and by 4% for one of Al in CuAl2. Twice as many images changed it by 2% or less for Mn in Cu and Nb in Al3Nb, by 3 and 12 µΩ·cm (17% and nearly all, of values near zero) for Ir in IrAl and Rh in RhSi, and by 6 to 48% for Co in Cu, Rh, Ir, W and Co2Si, whose electronic state seems to switch on the way. A band of 11 images changed it by at most 5% in five crooked jumps, and twice the broadening raised Mo's by 11%. On unrelaxed jumps in PBEsol, a rough second route through the program's own linear response gave the force at the top within about 15% in Cu and Al and 35% in Mo. The single relaxation time is untested, and matters most where electrons and holes nearly cancel.", "lab check": "This method missed its lab check. Against 14 firmly measured effective charges times resistivities, nearly all in noble or simple metals, the main method had the wrong sign in 1 (sodium, whose cold cell distorted), and erred by a factor of 1.7 on average, with a wrong sign counted as tenfold. Against 14 less certain ones it had the wrong sign in 4, and the factor was 3.3. In transition metals its sign was wrong in 3 of 4. Most measurements include the direct force, and laboratories differ severalfold. We found none for Ru, Mo, Rh, Ir, W or a compound.", "host": {"formula": "Ru", "structure": "hcp", "space group": "P6_3/mmc (194)", "a, b and c in r²SCAN, Å": [2.705, 2.705, 4.264]}, "jump": {"sites": "from the Ru site to another", "length, Å": 2.7, "in units of a, b and c": [1.0, 1.0, 0.0], "its path, in r²SCAN": "With its copies this jump leads only within layers."}, "result": {"about": "K is the current's work over the whole jump, divided by the jump's length, the charge e and the current density. It's negative where the atom is pushed along the electrons' flow, towards the anode, and K over the metal's resistivity is the wind's part of this jump's effective charge Z*. The field's direct force isn't in it. An element's measured Z* combines all the jumps that carry it through the crystal, and a solute's also has the flow of vacancies around it.", "the wind's coefficient K, in µΩ·cm, for a current along the jump": {"r²SCAN": 6, "PBEsol": 11, "RPBE": 13, "LAK": 2}, "K with the Fermi level 0.05 eV lower and higher, in r²SCAN": [15, -2], "direction": "The direction is uncertain, as a value lies within 20 µΩ·cm of zero or changes sign with the Fermi level. K's real sign may be the opposite, since this method often had the wrong sign against the few, uncertain measurements in transition metals.", "the size of its mean force at 10 MA/cm², in r²SCAN, eV/µm": 0.006, "the highest energy over the start, with no current, eV": {"r²SCAN": 2.23, "PBEsol": 2.32, "RPBE": 2.04}, "rates": {"about": "The common logarithm of (kT/h) exp(−E/kT), per second, for this jump once the vacancy is there, with the highest energy as E. The prefactor is assumed, so it may be a power of ten or two off. In our tests, larger cells changed such barriers by up to 7%, or by up to about 2.5 powers of ten at 105 °C.", "105 °C": {"r²SCAN": -16.8, "PBEsol": -18.0, "RPBE": -14.3}, "400 °C": {"r²SCAN": -3.5, "PBEsol": -4.2, "RPBE": -2.1}}}, "along the path, in r²SCAN": {"the atom's progress along the jump at each image, Å": [0.02, 0.33, 0.66, 1.01, 1.35, 1.7, 2.05, 2.38, 2.68], "energy at each image, eV": [0.0, 0.35, 1.21, 2.01, 2.23, 2.01, 1.21, 0.35, 0.0], "K in each stretch between images, µΩ·cm": [-131, -56, 74, 118, 118, 74, -56, -132], "its nearest atoms in r²SCAN, Å": {"at the start": ["2 Ru at 2.64", "2 Ru at 2.65", "2 Ru at 2.66", "1 Ru at 2.69", "1 Ru at 2.70", "2 Ru at 2.72", "1 Ru at 2.75"], "at the top": ["1 Ru at 2.40", "2 Ru at 2.46", "1 Ru at 2.56", "2 Ru at 2.80", "2 Ru at 2.81"]}, "the whole defect's resistivity, µΩ·cm per at.%": {"by our script, with Ziman's formula, along the jump": {"at the start": 7.77, "at the middle image": 14.9}, "at the start, as a mean over directions": {"by that formula": 7.33, "by the program's own solver, in r²SCAN": 7.08}}}, "series": ["The electrons' wind on dissolved Rh in conductors for wiring", "The electrons' wind on atoms that jump 2.70 Å into a vacancy of Ru"], "structures, in r²SCAN": {"crystal": {"primitive vectors, Å": [[2.7045, 0.0, 0.0], [-1.3523, 2.3422, 0.0], [0.0, 0.0, 4.2635]], "atoms, Å": ["Ru 0 1.5615 1.0659", "Ru 1.3523 0.7807 3.1976"], "supercell, in primitive vectors": [[2, 4, 0], [-4, -2, 0], [0, 0, 3]]}, "the jump's two sites, Å": [[0.0, 1.5615, 1.0659], [1.3523, 3.9036, 1.0659]], "the atom and its nearest at the start, from its first site": ["Rh 0.011 0.022 0", "Ru 1.356 -0.77 2.131", "Ru 1.356 -0.771 -2.131", "Ru 0.028 1.586 2.136", "Ru 0.028 1.585 -2.137", "Ru -1.357 -0.787 2.139", "Ru -1.357 -0.787 -2.139", "Ru 2.703 0.01 0", "Ru -1.345 2.353 0", "Ru -2.706 -0.002 0", "Ru 1.356 -2.341 -0.001", "Ru -1.364 -2.357 0", "Ru 2.672 1.579 2.122", "Ru 2.672 1.579 -2.123", "Ru -2.707 1.557 2.132", "Ru -2.708 1.556 -2.132", "Ru 0 -3.118 2.13", "Ru 0 -3.118 -2.129", "Ru -0.002 0.008 4.258", "Ru -0.002 0.008 -4.258"], "the atom and its nearest at the top, from its first site": ["Rh 0.829 1.076 -0.001", "Ru 2.908 -0.116 0", "Ru -0.03 1.579 -2.253", "Ru -0.03 1.579 2.252", "Ru -1.384 2.361 0", "Ru 1.333 -0.737 2.079", "Ru 1.333 -0.739 -2.079", "Ru 2.654 1.558 2.076", "Ru 2.655 1.557 -2.077", "Ru 1.355 -2.357 0", "Ru 4.071 2.349 0", "Ru -1.309 -0.782 -2.128", "Ru -1.31 -0.782 2.128", "Ru 1.375 3.866 -2.128", "Ru 1.375 3.866 2.129", "Ru -2.661 -0.022 0", "Ru 0.042 4.661 0", "Ru -1.346 -2.38 0", "Ru 2.74 4.699 0"]}, "run_times": ["r²SCAN relaxation of the perfect crystal (2 atoms): 9 s on 8 vCPUs (AMD EPYC).", "r²SCAN relaxations and nudged elastic band in the DFT code (71 atoms): 7,364 s on 16 vCPUs (Intel Xeon).", "r²SCAN single points along a jump, with their models in local orbitals, in the DFT code (71 atoms): 3,839 s on 16 vCPUs (Intel Xeon).", "PBEsol stresses of the perfect crystal, for its volume, in the DFT code (2 atoms): 14 s on 8 vCPUs (AMD EPYC).", "PBEsol single points along a jump, with their models in local orbitals, in the DFT code (71 atoms): 3,754 s on 16 vCPUs (Intel Xeon).", "RPBE stresses of the perfect crystal, for its volume, in the DFT code (2 atoms): 15 s on 8 vCPUs (AMD EPYC).", "RPBE single points along a jump, with their models in local orbitals, in the DFT code (71 atoms): 3,552 s on 16 vCPUs (AMD EPYC 9755).", "LAK stresses of the perfect crystal, for its volume, in the DFT code (2 atoms): 19 s on 8 vCPUs (AMD EPYC).", "LAK single points along a jump, with their models in local orbitals, in the DFT code (71 atoms): 2,856 s on 16 vCPUs (Intel Xeon).", "r²SCAN residual resistivity in the DFT code (71 atoms): 1,244 s on 16 vCPUs (AMD EPYC 9755)."]}